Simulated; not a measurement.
{"formula": "Y4Te3S4", "space_group": "C2/m", "property": "effective masses", "method": {"name": "r²SCAN+rVV10 without spin–orbit coupling or phonons, as the bare bands' conductivity masses, averaged over each edge's carriers at 300 K", "program": "The DFT code and BoltzTraP2 26.3.1", "known_error": "In our tests against HSE06 with spin–orbit coupling, r²SCAN's mean masses were 8% off for the electrons of 12 semiconductors and 13% off for the holes of nine, which were mostly too light."}, "notes": ["A carrier's mass is the harmonic mean over directions.", "The distance to the next band is the least at one k-point, among the states within 0.1 eV of the edge.", "Spin–orbit coupling on its heavy atoms can change the masses markedly.", "Coordinates of k are in the reciprocal axes of the conventional cell.", "The remaining notes are on the crystal's structure and ground state.", "The gap in r²SCAN+rVV10 is typically 20 to 30% too narrow, by our tests."], "caution": "Some of these results are doubtful; see the notes after them.", "structure": {"cell": {"a": 6.714, "b": 13.805, "c": 6.7, "beta": 103.14}, "sites": [["Y", "8j", 0.2397, 0.3392, 0.7442], ["Te", "2a", 0, 0, 0], ["Te", "4i", 0.3674, 0, 0.6345], ["S", "4g", 0, 0.2826, 0], ["S", "4h", 0, 0.2115, 0.5]], "relaxed_in": "r²SCAN+rVV10", "starting_structure": "a calculated one, made by putting other elements into a structure from the Materials Project or the Crystallography Open Database and relaxing it with the learned potential PET-OMat"}, "values": {"electron_mass_mₑ": 0.41, "electron_masses_by_direction_mₑ": {"at 2° from [10−1]": 0.15, "along b": 2.7, "at 2° from [101]": 4.6}, "electron_density_of_states_mass_mₑ": 1.1, "effective_density_of_conduction_states_at_300_K_per_cm3": 2.9e+19, "conduction_bottom_at": "zone-boundary point k = (0, 0, 0.5)", "distance_to_the_next_conduction_band_eV": 0.77, "hole_mass_mₑ": 0.76, "hole_masses_by_direction_mₑ": {"at 11° from [10−1]": 0.47, "at 11° from [101]": 0.73, "along b": 2.2}, "hole_density_of_states_mass_mₑ": 2.0, "effective_density_of_valence_states_at_300_K_per_cm3": 6.9e+19, "valence_top_at": "zone-boundary point k = (0.5, 0.5, 0)", "distance_to_the_next_valence_band_eV": 0.16}, "ground_state": {"method": "r²SCAN+rVV10", "program": "dft", "energy_above_hull_meV_per_atom": 0, "magnetic_order": "none"}, "notes_on_the_results": {"notes": ["HSE06 puts the valence top near k = (0, 0.36, 0.5), so the holes' masses may differ from these."]}, "run_times": {"this_property": ["r²SCAN+rVV10 single point with band energies, 6 runs (11 atoms, 36 k-points): from 8 s (bands at 60 k-points) to 16 s (bands at 320 k-points) on 16 vCPUs (AMD EPYC), summing to 74 s.", "r²SCAN+rVV10 single point with band energies (11 atoms, 36 k-points, bands at 1 k-point): 9 s on 4 vCPUs (AMD EPYC).", "BoltzTraP2, band interpolation and Boltzmann transport (11 atoms, 3 bands, 638 irreducible k-points): 34 s on 4 vCPUs (AMD EPYC).", "Together these used 23 vCPU-minutes."]}}